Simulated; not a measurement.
{"step": "CN* → C* + N*", "face": "γ-TiAl(110)", "about": "Part of a network of reactions for the thermal atomic layer deposition of TiAl on itself. The slab was cut from the crystal at rev-vdW-DF2's lattice (a = 2.808, c = 4.064 Å), and is 8.4 Å thick, with its lowest 57% of atoms held and Al outermost. Its indices are those of the usual four-atom cell, whose a is √2 times that one. In rev-vdW-DF2 it had the lowest surface energy, by only 1 to 3%, of 8 endings of 5 low-index faces that aren't polar, each in its smallest cell, at chemical potentials midway between those of the film's equilibria with its two neighbouring solids. In rev-vdW-DF2's tests of this slab with Cl, CO and an adatom, a finer k-mesh than the energies' moved an energy of adsorption by up to 0.02 eV (1.3%), a wider cell (where the site was the same) by 0.02 eV (1.4%), and more held layers by 0.09 eV (6.0%), where the percentages are of those energies' mean size. The film is taken to be this form of the crystal, though it may grow in another, or be amorphous. The clean slab has no moment in rev-vdW-DF2, but r²SCAN+rVV10 has a magnetic state that is 5 meV an atom lower, which isn't used.", "method": "Plane-wave PAW DFT in our DFT code. rev-vdW-DF2 made the structures and vibrations, from starts that learned potentials proposed, and r²SCAN+rVV10, optB88-vdW and RPBE are single points on those structures. optB88-vdW is close kin to rev-vdW-DF2, so their agreement shows little, and RPBE has no dispersion, so it binds large fragments too weakly. A star marks what is adsorbed. Each fragment is alone in its cell on a clean face, where a film that grows is crowded and rough. Energies are electronic, with no zero-point energy unless they say so. The slab is Al48Ti36, with its lowest 48 atoms held, in a cell of 1.37 nm² by 22.5 Å, with a dipole correction. Its k-mesh is 2×2 shifted for structures and 3×3 for energies, which are extrapolated from a Gaussian smearing of 0.2 eV. Each energy had a search for lower electronic states. rev-vdW-DF2's also tested for a magnet, and the other methods have spin only where it found one. Wavenumbers are with the slab held still, so by the reduced mass the stretch of a bond to one of its atoms is too low, by up to about half where that atom is much the lighter. Reactants and products are each at their lowest found, and apart, from runs that aren't among those timed here. Atoms count as bonded within 1.22 times the sum of their covalent radii plus 0.1 Å, and hollows of different stacking aren't told apart.", "search": "The learned potential PET-MAD began 18 scans and 40 guesses with the bonds half made, and refined the lowest, which it also tried at 24 other places. Another learned potential climbed from 32 copies of the lowest tops. DFT tried 4 of the lowest paths, and a lower one may exist. Moves between sites and conformers are taken to be faster than the step. One calculator jumped between all these structures, which is the likely cause of any warning on its trajectory's energy.", "known_errors": ["Against 15 barriers of small molecules on Ru, Rh, Ir and NiAl, derived from measurements (three are those of functionals that match molecular beams, one of them RPBE), the mean absolute error was 0.41 eV (46% of the mean size) in rev-vdW-DF2, 0.50 (55%) in r²SCAN+rVV10, 0.35 (39%) in optB88-vdW and 0.16 (18%) in RPBE. On average rev-vdW-DF2 put the 7 from the gas 0.56 eV (77%) too low, the 5 splittings on the surface 0.29 eV (31%) too low and the 3 recombinations 0.28 eV (22%) too high. In rev-vdW-DF2, 29 differences between them of over 0.2 eV (0.87 on average) were 58% off, and 86% had the right sign. So rev-vdW-DF2 missed our pass mark (0.2 eV and 25%, with differences under 50% off and 85% right in sign). RPBE met it. Trends between faces are barely tested. No measured case had a halogen, a precursor or a large ligand, or was on Mo or a silicide.", "A random 162 steps were searched again on PET-MAD alone, about three times as hard and from another seed. In rev-vdW-DF2 its top was over 0.1 eV lower (about 14% of a typical barrier) in 24, and that much higher in 11. Only 10 of the lower ones were converged saddles that lead to the products, and those were at most 0.5 eV lower.", "As a test of the program alone, VASP made r²SCAN+rVV10 single points on the same structures for 1099 steps of smaller fragments without spin. Its barriers differed from our DFT code's by a mean 0.004 eV (0.6% of their mean size), and by at most 0.03."], "outcome": "The top is a saddle that was converged on DFT's forces, with a negative curvature along its mode. DFT relaxations from its two sides gave the structures before and after it. Those could stop at 0.05 eV/Å, so either may be a shelf and no true minimum.", "top_above_the_reactants_eV": {"rev-vdW-DF2": 0.84, "r²SCAN+rVV10": 0.91, "optB88-vdW": 0.79, "RPBE": 0.82, "range": "0.12 eV, 14% of their mean size (0.12 eV without RPBE)"}, "reaction_energy_eV": {"rev-vdW-DF2": -1.36, "r²SCAN+rVV10": -1.6, "optB88-vdW": -1.41, "RPBE": -1.24, "range": "0.36 eV, 26% of their mean size (0.24 eV without RPBE)", "signs": "agree"}, "rates": {"about": "By transition-state theory, at kT/h over the highest in free energy of the top and the two sides, with no tunnelling, diffusion or count of equivalent paths. Where two fragments meet, a constant is per site, and is to be multiplied by both coverages. The adsorbate's atoms vibrate harmonically on a rigid slab, with imaginary modes and those under 50 cm⁻¹ raised to that, which understates the entropy of what is loosely bound.", "°C": [200, 300, 400], "forward": {"rev-vdW-DF2_zero_point_change_to_the_top_eV": -0.07, "rev-vdW-DF2_prefactor_over_the_top_at_300_°C_per_s": "4.8e+12", "log10_rate_constant_per_s": {"rev-vdW-DF2": [4.4, 5.9, 6.9], "r²SCAN+rVV10": [3.6, 5.3, 6.4], "optB88-vdW": [5.0, 6.3, 7.3], "RPBE": [4.6, 6.0, 7.1], "range": [1.4, 1.0, 0.9], "range_without_RPBE": [1.4, 1.0, 0.9]}}, "backward": {"rev-vdW-DF2_zero_point_change_to_the_top_eV": -0.06, "rev-vdW-DF2_prefactor_over_the_top_at_300_°C_per_s": "1.7e+13", "log10_rate_constant_per_s": {"rev-vdW-DF2": [-9.7, -5.6, -2.8], "r²SCAN+rVV10": [-13.1, -8.4, -5.2], "optB88-vdW": [-9.7, -5.7, -2.8], "RPBE": [-8.3, -4.5, -1.8], "range": [4.8, 3.9, 3.4], "range_without_RPBE": [3.4, 2.8, 2.4]}}}, "in_rev-vdW-DF2": {"apart": {"CN*": "C to 1 Al and 2 Ti; N to 1 Al and 2 Ti", "C*": "C to 2 Al and 2 Ti", "N*": "N to 2 Al and 2 Ti"}, "along_the_path": {"before": {"eV_against_the_top_on_the_structures_mesh": -0.35, "parting_C1–N2_Å": 1.42, "bonded": "C to 2 Al and 2 Ti; N to 2 Al and 1 Ti"}, "top": {"eV_against_the_top_on_the_structures_mesh": 0.0, "parting_C1–N2_Å": 1.96, "bonded": "C to 2 Al and 2 Ti; N to 2 Al and 2 Ti"}, "after": {"eV_against_the_top_on_the_structures_mesh": -2.09, "parting_C1–N2_Å": 3.08, "bonded": "C to 2 Al and 2 Ti; N to 2 Al and 2 Ti"}}, "at_the_top": {"bonds_to_the_slab_Å": {"C1–Al(s)": [2.03, 2.03], "C1–Ti(s)": [2.19, 2.27], "N2–Al(s)": [1.96, 1.96], "N2–Ti(s)": [2.01, 2.44]}, "bader_charge_e": -3.49, "bader_charges_e": {"C1": -1.73, "N2": -1.77}, "work_function_eV": {"clean": 4.29, "with_it": 4.31}, "d_band_centre_of_the_bonded_atoms_when_clean_eV": 1.13, "largest_move_of_a_slab_atom_Å": 0.3, "wavenumbers_cm-1": "480i 219 374 432 530 571", "structure_Å": "C1 0.00 0.00 0.29; N2 0.00 -1.96 0.18; Ti(s) 0.00 -1.07 -1.62; Ti(s) 0.01 1.63 -1.29; Al(s) -2.00 0.36 0.21; Al(s) 2.00 0.36 0.22; Ti(s) 0.00 -3.84 -1.38; Al(s) 1.91 -2.41 0.15; Al(s) -1.91 -2.41 0.16"}}, "run_times": ["a search for a fragment's poses with the learned potential PET-MAD (86 atoms): 273 s on 16 vCPUs (Intel Xeon).", "a search for a step's saddles with the learned potential PET-MAD (86 atoms): 1,513 s on 16 vCPUs (Intel Xeon).", "rev-vdW-DF2 search for a saddle and its ends in our DFT code, with the learned potential PET-MAD choosing the steps, 2 runs (86 atoms): 586 to 3,921 s each on 16 vCPUs (Intel Xeon).", "rev-vdW-DF2 relaxation of a slab in our DFT code (84 atoms): 24 s on 16 vCPUs (AMD EPYC).", "rev-vdW-DF2 single point on a slab in our DFT code, with a search for lower electronic states, 3 runs (84 to 86 atoms): 16 to 1,020 s each on 16 vCPUs (AMD EPYC, Intel Xeon).", "r²SCAN+rVV10 single point on a slab in our DFT code, with a search for lower electronic states, 2 runs (84 to 86 atoms): 80 to 124 s each on 16 vCPUs (AMD EPYC).", "optB88-vdW single point on a slab in our DFT code, with a search for lower electronic states, 2 runs (84 to 86 atoms): 35 to 41 s each on 16 vCPUs (AMD EPYC).", "RPBE single point on a slab in our DFT code, with a search for lower electronic states, 2 runs (84 to 86 atoms): 23 to 95 s each on 16 vCPUs (AMD EPYC, Intel Xeon).", "searches for saddles and their ends with a learned potential, and not DFT (86 atoms): 5 s on one shared H100.", "rev-vdW-DF2 force constants of an adsorbate by finite differences in our DFT code (86 atoms): 206 s on 16 vCPUs (AMD EPYC)."]}